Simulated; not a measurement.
{"property": "core-level binding energies and their shifts (XPS)", "surface": "α-cristobalite SiO₂(101) with 4.9 single silanols per nm²", "species": "What this step leaves on the surface.", "step": "Co-reactant's ligand exchange, on α-cristobalite SiO₂(101) with 4.9 single silanols per nm²: first HfBr₄ binds at O–H and loses Br as HBr; and in this step H₂O replaces the grafted group's Br with OH, releasing HBr", "equation": "O–HfBr₃* + H₂O → O–HfBr₂(OH)* + HBr", "notation": "A star marks what is bound to the surface. The atoms before a grafted atom count the surface's hydrogens that its ligands have taken, and it may be bonded to more.", "molecules": ["HfBr₄, hafnium tetrabromide", "H₂O, water", "HBr, hydrogen bromide"], "structure_from": "r²SCAN+rVV10 in our DFT code relaxed it, after a search with a learned potential. In that functional the step's energy is +0.25 eV, where a negative one is downhill. That doesn't show that the step occurs, and the product may have lower forms.", "series": ["Core levels after a step on several surfaces: first HfBr₄ binds at X–H and loses Br as HBr; and in this step H₂O replaces the grafted group's Br with OH, releasing HBr, changing the surface", "Core levels after a step on α-cristobalite SiO₂(101) with 4.9 single silanols per nm²: first MBr₄ binds at O–H and loses Br as HBr; and in this step H₂O replaces the grafted group's Br with OH, releasing HBr, changing the central atom M", "Core levels after a step on α-cristobalite SiO₂(101) with 4.9 single silanols per nm²: first HfL₄ binds at O–H and loses L as HL; and in this step H₂O replaces the grafted group's L with OH, releasing HL, changing the ligand L", "Core levels after a step on α-cristobalite SiO₂(101) with 4.9 single silanols per nm²: first HfBr₄ binds at O–H and loses Br as HBr; and in this step HY replaces the grafted group's Br with Y, releasing HBr, changing the molecule HY"], "slab": "The slab was cut from the bulk crystal, with two sheets of tetrahedra. Its lowest layers are held at the bulk's places, and their cut bonds are capped with H. Its top was annealed with the learned potential PET-MAD-S 1.6, and r²SCAN+rVV10 then chose among several forms. Here its cell has 65 O, 32 Si, 16 H, Hf and 2 Br in all, on 1.63 nm², which makes 0.61 of the added species per nm².", "definition": "A binding energy is the energy that takes one electron out of that atom's core shell, with the other electrons relaxed and the nuclei held, as in the main line of an X-ray photoelectron spectrum (XPS). It counts from the clean face's vacuum level, with the substrate's own lines held where they are on the clean face, as spectra are aligned in practice. A measured spectrum counts from the sample's Fermi level, and so lies several eV lower, so it's the distances between the lines here, the substrate's included, that compare with one. A shift is this line less the other, so that a positive one is a higher binding energy. Its initial-state part is the change in the depth of the shell's Kohn–Sham level without a hole, and its final-state part is the rest, which is negative where the hole is better screened. Satellites, multiplets and vibrations are left out.", "method": "Plane-wave PAW DFT in VASP 6.6.1, in r²SCAN, HSE06 and PBEsol, all on that one structure, with a cutoff of 450 eV, real-space projectors, Gaussian smearing of 0.05 eV, the Γ point, and the Coulomb kernel cut off across the vacuum. The PAW files are O, Si_GW, H, Hf_sv_GW and Br_GW. Each energy is the difference of two self-consistent total energies, with and without the hole (ΔSCF). The hole is spherical and has no spin, and the rest of the core is frozen. The runs have no spin. The electron leaves the slab. Our own classical correction turns the thin slab, with a hole in every cell, into a thick solid with one hole. It treats the hole as a charge in a layered dielectric (after Komsa and Pasquarello, Phys. Rev. Lett. 110, 095505, 2013), whose permittivity is the slab's own answer to a field in r²SCAN. With a hole the bands' fillings are held, with few or no empty bands, so VASP's warnings of too few bands and of their order are expected. The energy is minimised until a step gains under 3 meV, or for at most 16 steps (twice, if those still gain over 30), in PBEsol from the ground state's orbitals, and then in each other functional from the last one's. That aims at the state which grows out of the ground state, though where the hole pulls an empty level down, electrons can drift into it. Charges are Bader's, from critic2, and count the hole's own. They're only a rough guide to a shift, since a hole makes its atom's basin swell, and the border between two atoms of one element moves easily. So a species' gain of Bader electrons overstates what the hole draws from the slab, most of all where its atom is bonded to the surface. A bond here is a distance within about 0.4 Å of the sum of two covalent radii.", "scale": "The calculation gives only differences, so each functional is made to match one measured line of each element, which no shift depends on: Hf 4f7/2 at 14.2 eV from the Fermi level in hafnium (as given by the X-Ray Data Booklet), with HSE06 made to match r²SCAN on HfCl4 gas instead; Br 3d5/2 at 77.36 eV in HBr gas (as given by Beach, 1985); O 1s at 539.9 eV in H2O gas (as given by Ozaki et al., 2016); Si 2p3/2 at 107.1 eV in SiH4 gas (our estimate from the 107.3 eV that Ozaki et al., 2016 give for Si 2p, which we take for the doublet's centre). ", "known_errors": "Our lab check was on OH, water and small molecules on oxides, half of them on TiO₂. r²SCAN missed 14 measured shifts between two lines of one element in one sample by 0.30 eV on average, or 11% of their mean size (HSE06 by 0.31 eV and PBEsol by 0.29 eV), and by 1.1 at most, and had the right sign in 14 of the 14 of 0.2 eV or more. It missed 4 distances between lines of unlike elements by 0.34 eV on average, or 0.16% (HSE06 by 0.26 eV and PBEsol by 0.53 eV), and by 0.5 at most. That met our own marks. It had no case like this one, with such a species on this sort of substrate, so these values' errors may be larger. A transition metal's own line in a compound is less sure: r²SCAN missed 6 measured shifts of Ti, Cr, Fe and Co between gases by 0.45 eV on average, or 18% (HSE06 by 0.30 eV). The scale of Hf is set in a metallic crystal, and carries over to other materials less well. On such scales r²SCAN's binding energies of gases were off from measurements by -0.1 to +0.1 eV for Sn, -1.2 to -0.3 eV for Ti, -1.1 to -0.3 eV for Cr, +0.3 to +0.4 eV for Fe and +0.2 to +0.9 eV for Co (at most 0.3%), and no other element was tested. A distance between such a line and another element's has that error too, and shifts between like compounds should be surer. On the molecules by which we chose the PAW files, r²SCAN's shifts differed on average from those of all-electron PySCF, whose whole core relaxes, by 0.04 eV for Hf (2%; 3 molecules; 0.25 eV in the final-state part alone), 0.08 eV for Br (3%; 4 molecules; 0.01 eV in the final-state part alone), 0.03 eV for O (2%; 8 molecules; 0.05 eV in the final-state part alone) and 0.18 eV for Si (7%; 6 molecules; 0.11 eV in the final-state part alone). In tests on a few insulators and semiconductors, a line moved by 0.03 eV on average and 0.16 at most with the holes twice as far apart, at the same coverage (21 holes, in PBEsol); by 0.03 eV on average and 0.10 at most with a thicker slab (9 holes, in PBEsol); by 0.01 eV on average and 0.08 at most with a finer k-mesh (15 holes, in PBEsol); by 0.03 eV on average and 0.13 at most with a cutoff of 600 eV and exact projectors (9 holes, in r²SCAN). Between our thin slabs of one compound, the distance of the substrate's own lines from each other varies by up to about 0.4 eV (0.7 in SrTiO₃). No shift of a surface species from a free molecule was checked against measurements, and such a one also has the error of the face's vacuum level. The lines are for this coverage, and include the field of the species in the other cells. In three PBEsol tests outside metals, a quarter of the coverage moved a line by 0.14 to 0.37 eV, or 14 to 27% of the species' change to the vacuum level. A line also depends on its structure: bonds 0.02 Å shorter moved one molecule's Hf 4f by 0.22 eV.", "substrate": {"about": "Its own lines are of a hole on one atom near the clean slab's middle, which is only 4 Å under its outermost atoms, moved by their initial-state shifts to the mean of that element's atoms there.", "binding_energy_eV": {"Si 2p3/2": {"r²SCAN": 108.64, "HSE06": 108.69, "PBEsol": 108.4}, "O 1s": {"r²SCAN": 537.97, "HSE06": 537.95, "PBEsol": 537.94}}, "electronic_permittivity_in_the_slab's_middle_in_r²SCAN": 2.2, "change_of_the_vacuum_level_from_the_clean_face's_in_r²SCAN_eV": 0.54}, "lines": [{"line": "Hf 4f7/2", "atom": "Hf1", "which_is": "Hf in Br2HHfO, bonded to O and 2 Br, and to 2 O of the surface", "atoms_like_it_with_itself": 1, "bond_lengths_ang": {"O": [1.9], "Br": [2.49, 2.56], "surface O": [1.93, 2.45]}, "height_over_the_clean_face's_outermost_heavy_atom_ang": 1.3, "binding_energy_eV": {"r²SCAN": 22.55, "HSE06": 22.56, "PBEsol": 22.16}, "shifts": [{"from": "free HfBr4's Hf bonded to 4 Br", "eV": {"r²SCAN": -1.33, "HSE06": -1.32, "PBEsol": -1.34}, "initial-state_part_in_r²SCAN_eV": -1.16, "final-state_part_in_r²SCAN_eV": -0.17}], "in_r²SCAN": {"bader_charge_without_and_with_the_hole_e": [2.46, 2.5], "species'_gain_of_bader_electrons_with_the_hole": 0.27, "correction_for_the_hole's_images_already_included_eV": 2.22}}, {"line": "Br 3d5/2", "atom": "Br2", "which_is": "Br in Br2HHfO, bonded to Hf", "atoms_like_it_with_itself": 2, "bond_lengths_ang": {"Hf": [2.49]}, "height_over_the_clean_face's_outermost_heavy_atom_ang": 2.9, "binding_energy_eV": {"r²SCAN": 74.49, "HSE06": 74.54, "PBEsol": 74.52}, "shifts": [{"from": "free HfBr4's Br bonded to Hf", "eV": {"r²SCAN": -1.69, "HSE06": -1.67, "PBEsol": -1.66}, "initial-state_part_in_r²SCAN_eV": -1.3, "final-state_part_in_r²SCAN_eV": -0.39}], "in_r²SCAN": {"bader_charge_without_and_with_the_hole_e": [-0.6, 0.14], "species'_gain_of_bader_electrons_with_the_hole": 0.13, "range_of_the_like_atoms'_initial-state_shifts_from_this_one_eV": [0.0, 0.32], "correction_for_the_hole's_images_already_included_eV": 2.32}}, {"line": "O 1s", "atom": "O3", "which_is": "O in Br2HHfO, bonded to H and Hf", "atoms_like_it_with_itself": 1, "bond_lengths_ang": {"H": [0.97], "Hf": [1.9]}, "hydrogen_bonds": ["donated to O, 1.92 Å from the H"], "height_over_the_clean_face's_outermost_heavy_atom_ang": 1.6, "binding_energy_eV": {"r²SCAN": 536.94, "HSE06": 536.93, "PBEsol": 536.95}, "shifts": [{"from": "the substrate's own line", "eV": {"r²SCAN": -1.03, "HSE06": -1.02, "PBEsol": -0.99}, "initial-state_part_in_r²SCAN_eV": -0.71, "final-state_part_in_r²SCAN_eV": -0.32}, {"from": "free H2O's O bonded to 2 H", "eV": {"r²SCAN": -2.96, "HSE06": -2.97, "PBEsol": -2.95}, "initial-state_part_in_r²SCAN_eV": -0.12, "final-state_part_in_r²SCAN_eV": -2.84}], "in_r²SCAN": {"bader_charge_without_and_with_the_hole_e": [-1.33, -0.8], "species'_gain_of_bader_electrons_with_the_hole": 0.15, "correction_for_the_hole's_images_already_included_eV": 2.21}}, {"line": "O 1s", "atom": "O4", "which_is": "surface O bonded to H and Si, and to Hf of the species", "atoms_like_it_with_itself": 1, "bond_lengths_ang": {"H": [0.96], "Si": [1.65], "species Hf": [2.45]}, "height_over_the_clean_face's_outermost_heavy_atom_ang": 0.0, "binding_energy_eV": {"r²SCAN": 539.18, "HSE06": 539.18, "PBEsol": 539.08}, "shifts": [{"from": "the substrate's own line", "eV": {"r²SCAN": 1.21, "HSE06": 1.23, "PBEsol": 1.14}, "initial-state_part_in_r²SCAN_eV": 0.97, "final-state_part_in_r²SCAN_eV": 0.24}], "in_r²SCAN": {"bader_charge_without_and_with_the_hole_e": [-1.45, -0.87], "correction_for_the_hole's_images_already_included_eV": 2.09}}, {"line": "O 1s", "atom": "O5", "which_is": "surface O bonded to Si, and to Hf of the species", "atoms_like_it_with_itself": 1, "bond_lengths_ang": {"Si": [1.61], "species Hf": [1.93]}, "height_over_the_clean_face's_outermost_heavy_atom_ang": -0.3, "binding_energy_eV": {"r²SCAN": 537.01, "HSE06": 536.99, "PBEsol": 537.03}, "shifts": [{"from": "the substrate's own line", "eV": {"r²SCAN": -0.96, "HSE06": -0.96, "PBEsol": -0.91}, "initial-state_part_in_r²SCAN_eV": -0.35, "final-state_part_in_r²SCAN_eV": -0.61}], "in_r²SCAN": {"bader_charge_without_and_with_the_hole_e": [-1.44, -0.82], "correction_for_the_hole's_images_already_included_eV": 2.1}}], "agreement_of_the_functionals": {"shifts_whose_sign_they_agree_on": 6, "shifts_whose_sign_they_disagree_on": 0, "their_mean_span": "0.04 eV, or 3% of the shifts' mean size"}, "clean_face's_top_atoms'_binding_energies_in_r²SCAN_eV": ["O bonded to H and Si, 0.3 Å deep: 538.52", "O bonded to 2 Si, 1.3 Å deep: 538.13", "O bonded to 2 Si, 1.9 Å deep: 538.04", "O bonded to 2 Si, 2.9 Å deep: 537.98"], "structure": {"about": "In Å, with z along the outward normal. The atoms with lines are numbered, and the rest of the species and the slab's nearest atoms follow.", "cell_ang": [[12.857, 0.0, 0.0], [-2.052, 12.692, 0.0], [0.0, 0.0, 22.0]], "atoms": ["Hf1 0.00 0.00 0.00", "Br2 -1.84 -0.47 1.62", "O3 1.10 -1.53 0.25", "O4 2.02 0.41 -1.32", "O5 -1.02 0.00 -1.64", "Br 0.61 2.36 0.79", "H 1.50 -2.25 -0.25", "H 2.63 -0.25 -0.98", "Si -1.39 -0.57 -3.10", "Si 2.38 1.14 -2.76", "O 2.57 -3.16 -1.57", "H -1.02 3.31 -0.66", "H 3.49 -3.16 -1.28", "O 1.05 1.97 -3.09", "O -0.57 -1.94 -3.31", "O -0.94 0.54 -4.19", "O 2.62 -0.01 -3.88", "O 3.66 2.10 -2.63", "O -2.95 -0.96 -3.31", "Si 2.32 -3.75 -3.08", "Si -0.14 1.95 -4.19", "O -1.71 3.65 -1.25"]}, "run_times": ["the ground state of a slab in VASP, in PBEsol and then r²SCAN and then HSE06, with its answer to a field (116 atoms): 1,897 s on 16 vCPUs (AMD EPYC).", "a core hole of a slab in VASP, in PBEsol and then r²SCAN and then HSE06, 5 runs (116 atoms): 866 to 981 s each on 16 vCPUs (AMD EPYC, Intel Xeon)."]}